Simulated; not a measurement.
{"step": "NiCp(NO)* → Ni(NO)* + (Cp)*", "covered_by": "CH3*, 6 in the cell, or 5.7 a nm²", "abbreviations": {"Cp": "cyclopentadienyl, C5H5"}, "face": "δ-Ni₂Si(100)", "about": "Part of a network of reactions for the thermal atomic layer deposition of Ni2Si on itself. The slab was cut from the crystal at rev-vdW-DF2's lattice (a = 5.016, b = 3.715, c = 7.040 Å), and is 6.9 Å thick, with its lowest 44% of atoms held and Ni outermost. In rev-vdW-DF2 it had the lowest surface energy, by only 1 to 3%, of 57 endings of 9 low-index faces that aren't polar, each in its smallest cell, at chemical potentials midway between those of the film's equilibria with its two neighbouring solids. In rev-vdW-DF2's tests of this slab with Cl, CO and an adatom, a finer k-mesh than the energies' moved an energy of adsorption by up to 0.007 eV (0.5%), a wider cell (where the site was the same) by 0.009 eV (0.7%), and more held layers by 0.07 eV (5.0%), where the percentages are of those energies' mean size. The film is taken to be this form of the crystal, though it may grow in another, or be amorphous.", "method": "Plane-wave PAW DFT in our DFT code. rev-vdW-DF2 made the structures and vibrations, from starts that learned potentials proposed, and r²SCAN+rVV10, optB88-vdW and RPBE are single points on those structures. optB88-vdW is close kin to rev-vdW-DF2, so their agreement shows little. RPBE has no dispersion, so it binds large fragments too weakly, to the slab and to each other. A star marks what is adsorbed. Energies are electronic, with no zero-point energy unless they say so. PET-MAD ran with D3 dispersion. The slab is Ni48Si24, with its lowest 32 atoms held, in a cell of 1.05 nm² by 25 Å, with a dipole correction. Its k-mesh is 2×2 shifted for structures and 3×3 for energies, which are extrapolated from a Gaussian smearing of 0.2 eV. Each energy had a search for lower electronic states. rev-vdW-DF2's also tested for a magnet, and the other methods have spin only where it found one. In a bond or a structure the slab's atoms are marked (s) and the layer's (l), and z is from the slab's highest atom under the layer alone. Atoms count as bonded within 1.22 times the sum of their covalent radii plus 0.1 Å, and hollows of different stacking aren't told apart. Wavenumbers are with the slab held still, so by the reduced mass the stretch of a bond to one of its atoms is too low, by up to about half where that atom is much the lighter. The layer is held still too, so the stretch of a heavy atom's bond to one of its light atoms can be several times too low. The layer's copies are spectators, and whatever the equation names is added to them. Every structure has that same count, which stay whole on the slab but are arranged anew, and its energy is taken against the layer alone, as its own search arranged it, which needn't be the lowest way. What is added can squeeze the spectators into the rest of a small cell, which can cost more than on a wide face at this coverage. Only a metal atom that is added, bare or in a complex, may bond to spectators, and not if one of its ligands is their like. Any other bond to one counts as another species, and so as another step. Whether such a layer would form, or last at a process's temperature, isn't tested here. Each reactant and product is at its lowest found, in a cell of its own with the whole layer. But NiCp(NO)* was sought by landing the free molecule, so a lower form may lie behind a barrier. A path may pass through such a form, and the values still count from the given one.", "the_layer_alone_in_rev-vdW-DF2": {"copies_by_their_bonds": {"C to 1 Ni and 1 Si": 2, "C to 2 Ni; H to 1 Ni": 2, "C to 1 Ni and 1 Si; H to 1 Ni": 2}}, "search": "The learned potential PET-MAD began 64 scans, tried tops in 80 further arrangements of the spectators, and refined the lowest. A further search put DFT's top on the clean face among the spectators. DFT tried only the lowest few paths, and a lower one may exist. Moves between sites, of the spectators too, are taken to be faster than the step.", "known_errors": ["Against 15 barriers of small molecules on Ru, Rh, Ir and NiAl, derived from measurements (three are those of functionals that match molecular beams, one of them RPBE), the mean absolute error was 0.41 eV (46% of the mean size) in rev-vdW-DF2, 0.50 (55%) in r²SCAN+rVV10, 0.35 (39%) in optB88-vdW and 0.16 (18%) in RPBE. On average rev-vdW-DF2 put the 7 from the gas 0.56 eV (77%) too low, the 5 splittings on the surface 0.29 eV (31%) too low and the 3 recombinations 0.28 eV (22%) too high. In rev-vdW-DF2, 29 differences between them of over 0.2 eV (0.87 on average) were 58% off, and 86% had the right sign. So rev-vdW-DF2 missed our pass mark (0.2 eV and 25%, with differences under 50% off and 85% right in sign). RPBE met it. Trends between faces are barely tested. No measured case had a halogen, a precursor or a large ligand, or was on Mo or a silicide.", "In all 26 whole reactions that were checked against tabulated enthalpies (of metal halides, carbonyls and RuO₄), all four methods put the way from the gaseous precursor to the film too far uphill, by a mean 1.6 to 1.9 eV a molecule (47% to 57% of the mean size). Their spread doesn't show this error, and how it's shared among the steps is unknown.", "That check is of clean faces. Among spectators only two values were checked, water's binding among O on Ru and CO's barrier to burning among O on Rh (with 0.44 of a layer, against the measured 0.5), and the mean absolute error was 0.18 eV (20% of the mean size) in rev-vdW-DF2, 0.33 (37%) in r²SCAN+rVV10, 0.18 (21%) in optB88-vdW and 0.27 (30%) in RPBE. These are too few for a pass.", "A lower arrangement may exist. A fragment that is no step's reactant has seldom had such a start.", "Of 161 random states and tops on covered faces, a search twice as long from another seed found one lower by over 0.1 eV for 29 (18%), by 1.12 eV at most, and only a higher one for 25. It found one for 1 of the 2 that had none.", "In 14 random cases with no spin in the narrower cells, VASP's r²SCAN+rVV10 gave the saddles' heights over their two ends within 0.008 eV of this program's on average (1.0% of their mean size), and 0.04 eV at worst."], "outcome": "The top is a saddle that was converged on DFT's forces, with a negative curvature along its mode. DFT relaxations from its two sides gave the structures before and after it. Those could stop at 0.05 eV/Å, so either may be a shelf and no true minimum.", "top_above_the_reactants_eV": {"covered": {"rev-vdW-DF2": 1.51, "r²SCAN+rVV10": 1.66, "optB88-vdW": 1.57, "RPBE": 1.5, "range": "0.16 eV, 10% of their mean size (0.15 eV without RPBE)"}, "clean": {"rev-vdW-DF2": 1.08, "r²SCAN+rVV10": 1.2, "optB88-vdW": 1.05, "RPBE": 1.0}}, "top_above_the_free_molecule_eV": {"covered": {"rev-vdW-DF2": 0.05, "r²SCAN+rVV10": -0.11, "optB88-vdW": -0.16, "RPBE": 1.93, "range": "2.09 eV, 372% of their mean size (0.21 eV without RPBE)", "signs": "differ"}, "clean": {"rev-vdW-DF2": -1.85, "r²SCAN+rVV10": -2.07, "optB88-vdW": -1.82, "RPBE": -0.34}}, "rise_of_the_top_from_the_clean_face_eV": {"rev-vdW-DF2": 1.9, "r²SCAN+rVV10": 1.97, "optB88-vdW": 1.65, "RPBE": 2.27, "range": "0.62 eV, 32% of their mean size (0.32 eV without RPBE)", "signs": "agree"}, "entrance": "PET-MAD pressed the molecule through the layer onto the slab and lifted it off in several ways, and DFT relaxed only the highest point of the lowest one or two, with the height of its centre held and springs that keep its bonds from stretching far, which can raise it. A point whose layer then moved by over 0.8 Å is passed over, so the easiest way in may be lower. It lay 4.1 Å from the slab, and at -0.16 eV against the free molecule in rev-vdW-DF2. So no clear barrier over the gas was seen, but the potential may hide one further in.", "rates": {"about": "By transition-state theory, at kT/h over the highest in free energy of the top and the two sides, with no tunnelling, diffusion or count of equivalent paths. Where two fragments meet, a constant is per site, and is to be multiplied by both coverages. The adsorbate's atoms vibrate harmonically on a rigid slab, with imaginary modes and those under 50 cm⁻¹ raised to that, which understates the entropy of what is loosely bound. They leave out the layer's own vibrations and the entropy of its arrangements. The products apart have no energy here, so no rise to them is counted.", "°C": [200, 300, 400], "forward": {"rev-vdW-DF2_zero_point_change_to_the_top_eV": -0.06, "rev-vdW-DF2_prefactor_over_the_top_at_300_°C_per_s": "4.3e+13", "log10_rate_constant_per_s": {"rev-vdW-DF2": [-2.0, 0.8, 2.8], "r²SCAN+rVV10": [-3.5, -0.5, 1.7], "optB88-vdW": [-2.6, 0.3, 2.4], "RPBE": [-1.9, 0.9, 2.9], "range": [1.6, 1.4, 1.2], "range_without_RPBE": [1.5, 1.3, 1.1]}}, "from_the_gas": {"about": "Of an ideal gas that is trapped at every collision, and then either leaves or takes this step, on 15 sites a nm². It assumes a free way to where the path begins, which may be a ready hole in the layer, so the real chance may be orders of magnitude lower.", "collisions_per_site_and_s_at_10_Pa": [6500.0, 5900.0, 5500.0], "log10_chance_per_collision_if_the_way_in_is_free": {"rev-vdW-DF2": [-4.7, -4.5, -4.3], "r²SCAN+rVV10": [-3.1, -3.2, -3.2], "optB88-vdW": [-2.5, -2.7, -2.8], "RPBE": [-24.8, -21.1, -18.4], "range": [22.3, 18.4, 15.6], "range_without_RPBE": [2.2, 1.8, 1.5]}}}, "in_rev-vdW-DF2": {"apart": {"NiCp(NO)*": "Ni to 2 Ni and 1 Si; C to 1 Ni (×2); N to 1 Ni"}, "along_the_path": {"before": {"eV_against_the_top_on_the_structures_mesh": -0.12, "parting_Ni1–C6_Å": 2.08, "bonded": "Ni to 2 Ni and 1 Si; C to 1 Ni"}, "top": {"eV_against_the_top_on_the_structures_mesh": 0.0, "parting_Ni1–C6_Å": 2.56, "bonded": "Ni to 3 Ni and 2 Si; C to 1 Ni (×2)"}, "after": {"eV_against_the_top_on_the_structures_mesh": -0.46, "parting_Ni1–C6_Å": 3.92, "bonded": "Ni to 4 Ni and 2 Si; C to 1 Ni (×2)"}}, "at_the_top": {"bonds_to_the_slab_Å": {"Ni1–Si(s)": [2.41, 2.8], "Ni1–Ni(s)": [2.41, 2.48, 2.68], "C8–Ni(s)": [2.01], "C10–Ni(s)": [2.23]}, "own_bonds_Å": {"C2–C4": 1.39, "C4–C6": 1.42, "C6–C8": 1.44, "C2–C10": 1.43, "C8–C10": 1.46, "Ni1–N12": 1.67, "N12–O13": 1.17}, "bader_charge_e": -0.2, "bader_charges_e": {"Ni1": 0.34, "C2": -0.03, "C4": -0.03, "C6": -0.09, "C8": -0.14, "C10": -0.15, "N12": 0.1, "O13": -0.4}, "work_function_eV": {"the_layer_alone": 3.9, "with_it": 4.3}, "wavenumbers_cm-1": "77i 61 90 98 102 113 115 136 161 187 277 292 326 567 579 600 644 723 751 779 809 837 881 962 990 1040 1056 1095 1228 1290 1320 1396 1430 1729 3053 3100 3120 3150 3158", "to_the_nearest_spectators_Å": ["H3–H(l) 1.97", "H9–H(l) 2.00", "H9–H(l) 2.24"], "structure_Å": "Ni1 0.00 0.00 0.95; C2 2.07 3.22 2.54; H3 3.06 3.65 2.69; C4 1.63 2.02 3.09; H5 2.23 1.35 3.71; C6 0.28 1.82 2.72; H7 -0.42 1.19 3.25; C8 -0.13 2.93 1.90; H9 -1.16 3.30 1.91; C10 1.03 3.82 1.76; H11 0.92 4.90 1.64; N12 -0.66 -0.92 2.17; O13 -1.27 -1.17 3.14; Ni(s) 0.58 0.24 -1.46; Si(s) 1.06 -1.94 -0.77; Si(s) -1.63 0.61 -0.72; Ni(s) 2.50 -0.46 0.11; Ni(s) -0.11 2.22 0.02; Ni(s) 1.60 3.99 -0.39; H(l) 4.06 4.97 1.63; H(l) -1.21 5.29 2.11; H(l) -3.15 4.30 1.63"}}, "notes": ["NiCp(NO)* is bound differently on the clean face (Ni to 3 Ni and 2 Si; C to 1 Ni (×4); N to 1 Ni), so the two faces' values are of unlike states.", "In RPBE the reactant lies above the free molecule at this structure, so barriers and rates from that state mean little there."], "doubts": ["Some of these results are doubtful; see the notes after them."], "notes_on_the_results": {"doubts": ["NiCp(NO)* on the clean face has a ring that lies on the slab, and holds its Ni by only one carbon, so it's well on the way to splitting."]}, "run_times": ["a search for a fragment's layers with the learned potential PET-MAD (128 atoms): 4,449 s on 16 vCPUs (AMD EPYC).", "anneals by molecular dynamics, and relaxations with a learned potential, and not DFT (96 atoms): 133 s on one shared H100.", "relaxations with a learned potential, and not DFT (96 atoms): 2 s on one shared H100.", "rev-vdW-DF2 relaxation of a slab in our DFT code, 5 runs (96 atoms): 64 to 288 s each on 16 vCPUs (AMD EPYC, Intel Xeon).", "rev-vdW-DF2 single point on a slab in our DFT code, with a search for lower electronic states, 4 runs (96 to 109 atoms): 44 to 876 s each on 16 vCPUs (AMD EPYC, Intel Xeon).", "a search for a fragment's poses with the learned potential PET-MAD (85 atoms): 647 s on 16 vCPUs (AMD EPYC).", "a search for a step's saddles with the learned potential PET-MAD, 3 runs (85 to 109 atoms): 869 to 2,453 s each on 16 vCPUs (AMD EPYC).", "a search for a fragment's poses among spectators with the learned potential PET-MAD (109 atoms): 1,551 s on 16 vCPUs (Intel Xeon).", "rev-vdW-DF2 search for a saddle and its ends in our DFT code, with the learned potential PET-MAD choosing the steps, 2 runs (109 atoms): 1,742 to 9,706 s each on 16 vCPUs (AMD EPYC, Intel Xeon).", "r²SCAN+rVV10 single point on a slab in our DFT code, with a search for lower electronic states, 2 runs (96 to 109 atoms): 258 to 370 s each on 16 vCPUs (Intel Xeon).", "optB88-vdW single point on a slab in our DFT code, with a search for lower electronic states, 2 runs (96 to 109 atoms): 45 to 213 s each on 16 vCPUs (AMD EPYC, Intel Xeon).", "RPBE single point on a slab in our DFT code, with a search for lower electronic states, 2 runs (96 to 109 atoms): 59 to 94 s each on 16 vCPUs (Intel Xeon).", "rev-vdW-DF2 relaxation of a held top in our DFT code, with the learned potential PET-MAD choosing the steps (109 atoms): 192 s on 16 vCPUs (Intel Xeon).", "rev-vdW-DF2 force constants of an adsorbate by finite differences in our DFT code, 3 runs (109 atoms): 1,417 to 1,572 s each on 16 vCPUs (Intel Xeon)."]}